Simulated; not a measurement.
{"formula": "MnInO3", "space_group": "P6_3/mmc", "property": "Bader charges", "method": {"name": "r²SCAN+U (U = 1.7 eV on Mn), with Bader's analysis of the density", "program": "our DFT code", "known_error": "In our tests on over 100 crystals, our DFT code's and VASP's mean charges of an element differed by 0.01 e in the median, and by about 0.3 e at most, in perchlorates, where our DFT code's match a calculation with all the electrons."}, "notes": ["A Bader charge is not an oxidation state: in a salt it's usually smaller, and in an alloy it also counts how the atoms share the space.", "Our own script averages the atoms' charges, and gives any maximum of the density on a bond between two like atoms of a non-metal or metalloid to those atoms.", "The remaining notes are on the crystal's structure and ground state.", "Another structure of this formula, one from the Materials Project in space group P6_3cm, lies 6 meV per atom below the crystal.", "A real form can lie above another if it is made at high pressure or temperature. DFT can also misrank two forms, as r²SCAN puts rutile above anatase, and hcp Co above bcc.", "In our tests on oxides, the gap in r²SCAN with a U missed measured ones by 0.5 eV on average, and was about as often too wide as too narrow.", "r²SCAN+U can choose the wrong magnetic order, or give one to a crystal that really has none."], "caution": "The crystal's structure or ground state is in some doubt; see the notes after the results.", "structure": {"cell": {"a": 3.403, "c": 11.6}, "sites": [["Mn", "2c", "1/3", "2/3", 0.25], ["In", "2a", 0, 0, 0], ["O", "2b", 0, 0, 0.25], ["O", "4f", "1/3", "2/3", 0.0852]], "relaxed_in": "r²SCAN+U (U = 1.7 eV on Mn)", "starting_structure": "a calculated one from the Materials Project"}, "values": {"mean_charges_e": {"Mn": 1.81, "In": 1.99, "O": -1.27}, "mean_basin_volumes_Å3": {"Mn": 8.9, "In": 11.6, "O": 12.6}}, "ground_state": {"method": "r²SCAN+U", "program": "our DFT code", "energy_above_hull_meV_per_atom": 7, "magnetic_order": "antiferromagnetic", "kind_of_order_is_decided_in_this_method": false}, "notes_on_the_results": {"notes": ["The remaining notes are on the crystal's structure and ground state.", "The magnetic order is undecided, since the states that were compared may fill their orbitals differently.", "In rougher runs, whose k-points may differ, another magnetic order has nearly the lowest one's energy, and a gap in r²SCAN+U that is about 0.4 eV wider.", "In its magnetic order, a distortion strains the crystal by up to 0.6% and shifts atoms by up to 0.01 Å, which is averaged out in the structure that is given."]}, "run_times": {"this_property": ["Our DFT code, r²SCAN+U single point with Bader charges (20 atoms, 288 k-points, spin-polarised): 28 s on 16 vCPUs (AMD EPYC)."]}}